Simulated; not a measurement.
{"formula": "CsSCN", "space_group": "Pnma", "property": "effective masses", "method": {"name": "r²SCAN+rVV10 without spin–orbit coupling or phonons, as the bare bands' conductivity masses, averaged over each edge's carriers at 300 K", "program": "The DFT code and BoltzTraP2 26.3.1", "known_error": "We have no test on bands as narrow as its holes', whose masses depend strongly on the functional, and whose real carriers often hop as small polarons, while in our tests the electrons' masses of 12 semiconductors were 8% off HSE06's."}, "notes": ["A carrier's mass is the harmonic mean over directions.", "The distance to the next band is the least at one k-point, among the states within 0.1 eV of the edge.", "Values are capped at 50 mₑ. A heavier mass is only rough, and the interpolation's noise can make it far too light.", "Coordinates of k are in the reciprocal axes of the conventional cell.", "The remaining notes are on the crystal's structure and ground state.", "The gap in r²SCAN+rVV10 is typically 20 to 30% too narrow, by our tests."], "values": {"electron_mass_mₑ": 1.0, "electron_masses_by_direction_mₑ": {"along a": 0.7, "along c": 0.8, "along b": 4.2}, "electron_density_of_states_mass_mₑ": 2.9, "effective_density_of_conduction_states_at_300_K_per_cm3": 1.2e+20, "conduction_bottom_at": "near k = (0, 0.2, 0.5)", "distance_to_the_next_conduction_band_eV": 0.0, "hole_mass_mₑ": 4.8, "hole_masses_by_direction_mₑ": {"along a": 2.0, "along c": 8.2, "along b": "over 50"}, "hole_density_of_states_mass_mₑ": 12, "effective_density_of_valence_states_at_300_K_per_cm3": 1.1e+21, "valence_top_at": "near k = (0, 0.03, 0.42)", "distance_to_the_next_valence_band_eV": 0.0}, "structure": {"cell": {"a": 7.885, "b": 6.186, "c": 8.346}, "sites": [["Cs", "4c", 0.1768, 0.25, 0.1094], ["C", "4c", 0.1697, 0.25, 0.5605], ["N", "4c", 0.2845, 0.25, 0.4698], ["S", "4c", 0.0153, 0.25, 0.6906]], "relaxed_in": "r²SCAN+rVV10", "starting_structure": "a calculated one from the Materials Project"}, "ground_state": {"method": "r²SCAN+rVV10", "program": "dft", "energy_above_hull_meV_per_atom": 9, "magnetic_order": "none"}, "notes_on_the_results": {"notes": ["Two bands meet at the conduction bottom.", "The valence band comes within 0.02 eV of its top at a point near k = (0, 0.2, 0.5) too.", "Holes, whose edge lies at a point near k = (0, 0.03, 0.42): 2.01 mₑ along a, 8.25 along c and 140 along b, with a harmonic mean of 4.80. Their band comes within 0.02 eV of that edge at a point near k = (0, 0.2, 0.5), where the gap counts as direct. Their density-of-states mass, with all bands and valleys, is 12.2 mₑ. At the edge's own wavevector, the next band lies 0.01 eV lower. Among the states within 0.1 eV of the edge, that vertical distance falls to zero."]}, "run_times": {"this_property": ["r²SCAN+rVV10 single point with band energies, 5 runs (16 atoms, 24 k-points): from 10 s (bands at 35 k-points) to 32 s (bands at 320 k-points) on 16 vCPUs (AMD EPYC), summing to 86 s.", "r²SCAN+rVV10 single point with band energies, 2 runs (16 atoms, 24 k-points): 9 s (bands at 2 k-points) and 12 s (bands at 9 k-points) on 4 vCPUs (AMD EPYC).", "BoltzTraP2, band interpolation and Boltzmann transport (16 atoms, 12 bands, 444 irreducible k-points): 11 s on 4 vCPUs (Intel Xeon).", "Together these used 25 vCPU-minutes."]}}